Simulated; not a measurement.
{"formula": "FeTc2O8", "space_group": "C2/m", "property": "relaxed structure and formation energy", "method": {"name": "r²SCAN+rVV10", "program": "dft", "known_error": "On layered crystals in our tests, it missed measured formation enthalpies by 0.08 eV per atom and volumes by 1.9% on average. Its competing phases and elements may have used any of our builds. Put on one zero, their energies agreed within 0.13 meV per atom in nine of ten, but about one magnetic run in fifty ended in another state."}, "notes": ["A learned potential took the relaxation's first steps, and DFT finished it. No distortion of lower symmetry was looked for, except any that an order of spins or orbitals brings, so the crystal may be unstable against one.", "The hull is built from a list of measured and predicted phases of these elements, in the same method. Most of those were relaxed by a learned potential and then loosely by DFT, which in a few left the potential's cell as it was.", "In our tests the cohesive energies of 22 transition metals missed by 0.4 eV per atom on average, and a compound carries its elements' errors in proportion.", "The density takes Tc's mass number as 98.", "The states at the Fermi level are averaged over about 0.1 eV.", "A label such as O1 counts that element's sites, in the structure's order.", "Technetium has no stable isotope, so this crystal is radioactive.", "Without a U, r²SCAN+rVV10 can turn an insulating oxide or halide with moments into a metal.", "r²SCAN+rVV10 can give a metal moments that are too large, or that the real one lacks, and can choose the wrong order."], "caution": "Some of these results are doubtful; see the notes after them.", "values": {"formation_energy_eV_per_atom": -1.519, "energy_above_hull_meV_per_atom": 0, "cohesive_energy_eV_per_atom": 5.25, "band_gap_eV": 0.0, "states_at_fermi_level_per_eV_per_atom": 0.22, "unenhanced_sommerfeld_coefficient_mJ_per_K2_per_mol_of_atoms": 0.52, "density_g_per_cm3": 4.04, "volume_Å3_per_atom": 14.18, "magnetic_order": "ferromagnetic", "kind_of_order_is_decided_in_this_method": false, "net_moment_μB_per_formula_unit": 4.0, "dimensions_of_bonding": 2, "is_polar": false, "nearest_neighbours_Å": {"Tc–O": 1.69, "Fe–O": 1.99}, "neighbours": {"Fe": "6 O at 1.99 Å [FeO₆ octahedron]", "Tc": "4 O (1 at 1.69, 2 at 1.73 and 1 at 1.74 Å) [TcO₄ tetrahedron]", "O1": "1 Tc at 1.74 Å and 1 Fe at 1.99 Å (Tc–O–Fe 142°)", "O2": "1 Tc at 1.69 Å", "O3": "1 Tc at 1.73 Å and 1 Fe at 1.99 Å (Tc–O–Fe 170°)"}, "shortest_distances_of_other_pairs_Å": {"Fe–Tc": 3.53, "Tc–Tc": 3.97}, "lowest_mixture_of_other_formulas": [{"formula": "FeTc3O12", "space_group": "R3c", "share_of_atoms": 0.808, "formation_energy_eV_per_atom": -1.457, "structure_is_from": "Alexandria"}, {"formula": "Fe2O3", "space_group": "R-3c", "share_of_atoms": 0.101, "formation_energy_eV_per_atom": -1.735, "structure_is_from": "the Materials Project"}, {"formula": "TcO2", "space_group": "Pbcn", "share_of_atoms": 0.091, "formation_energy_eV_per_atom": -1.719, "structure_is_by_analogy": true}], "energy_above_that_mixture_meV_per_atom": -10}, "structure": {"cell": {"a": 9.575, "b": 5.698, "c": 5.718, "beta": 90.49}, "sites": [["Fe", "2a", 0, 0, 0], ["Tc", "4i", 0.3252, 0, 0.2945], ["O", "4i", 0.1456, 0, 0.2502], ["O", "4i", 0.3564, 0, 0.5861], ["O", "8j", 0.1053, 0.2511, 0.8343]], "relaxed_in": "r²SCAN+rVV10", "before_relaxation": {"source": "a guess, made by putting other elements into another crystal's structure, and relaxing or resizing it with learned potentials", "space_group": "P-3m1", "cell": {"a": 5.603, "c": 6.434}, "sites": [["Fe", "1a", 0, 0, 0], ["Tc", "2d", "1/3", "2/3", 0.2749], ["O", "2d", "1/3", "2/3", 0.537], ["O", "6i", 0.1666, 0.8334, 0.1822]]}}, "notes_on_the_results": {"notes": ["The crystal's relaxation moved far from the starting structure.", "The crystal's relaxation began in space group P-3m1 with 11 atoms in the primitive cell, and didn't keep that symmetry.", "Through its 6 O, Fe shares corners with 6 Tc. Through its 4 O, Tc shares corners with 3 Fe.", "The strongest bonds, judged by their lengths, form layers, and the shortest contact between those is O–O at 2.93 Å.", "The formation energy is relative to ferromagnetic bcc Fe, hcp Tc and O₂ molecules.", "Another structure of this formula, one built by analogy with a form of ZnRe₂O₈, in space group P-3m1, lies 3 meV per atom above the crystal, which counts as a tie, and its volume is about 5% larger.", "The magnetic order is undecided, since the lowest states are too close to rank with confidence.", "The starting structure's symmetry leaves electrons in a partly filled degenerate level, so strains that split it were tried too, and led to this state.", "Its Fermi level lies about 0.6 eV above a gap of about 1.3 eV, with 1 electron between them for every 11 atoms."]}, "run_times": {"relaxation_and_ground_state": ["The learned potential PET-OMat, first guess at the structure, which DFT may not use (11 atoms): 10 s on 4 vCPUs (Intel Xeon).", "r²SCAN+rVV10 single point (11 atoms, 4×4×4 k-mesh, spin-polarised): 26 s on 4 vCPUs (Intel Xeon).", "r²SCAN+rVV10 single point, 3 runs (22 atoms, spin-polarised, light settings): from 15 s (72 k-points) to 27 s (90 k-points) on 16 vCPUs (AMD EPYC), summing to 59 s.", "r²SCAN+rVV10 relaxation, 8 runs (spin-polarised): from 12 s (11 atoms, 243 k-points, 9 steps) to 41 s (11 atoms, 240 k-points, 15 steps) on 16 vCPUs, summing to 2.6 min.", "r²SCAN+rVV10 single point, 8 runs (11 atoms, light settings): from 6 s (180 k-points) to 16 s (180 k-points, spin-polarised) on 4 vCPUs (AMD EPYC), summing to 78 s.", "r²SCAN+rVV10 single point, 24 runs (spin-polarised): from 4 s (22 atoms, 108 k-points, light settings) to 28 s (22 atoms, 288 k-points) on 16 vCPUs, summing to 3.9 min.", "r²SCAN+rVV10 single point with band energies, 2 runs (11 atoms, 588 k-points, spin-polarised): 34 s (bands at 391 k-points) and 51 s (bands at 68 k-points) on 16 vCPUs.", "Together these used 2.5 vCPU-hours."]}}